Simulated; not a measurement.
{"formula": "DyPtGe2", "space_group": "Immm", "property": "relaxed structure and formation energy", "method": {"name": "r²SCAN", "program": "our DFT code", "known_error": "On compounds of trivalent lanthanides with 4f in the core in our tests, it missed measured volumes by 1.5% and five formation enthalpies by 0.1 eV per atom on average. Its competing phases and elements may have used any of our builds. Put on one zero, their energies agreed within 0.13 meV per atom in nine of ten, but about one magnetic run in fifty ended in another state."}, "notes": ["The values with spin–orbit coupling rest on a further run, with no atom moved. All the others leave it out. In our tests on six compounds, our DFT code and VASP differed by 0.01 eV per atom on average in the coupling's effect on the formation energy. The coupling's change in the states at the Fermi level is from a coarse mesh of k-points, which in our tests left it up to 0.06 per eV per atom off.", "The hull is built from a list of measured and predicted phases of these elements, in the same method. Most of those were relaxed by a learned potential and then loosely by DFT, which in a few left the potential's cell as it was.", "The states at the Fermi level are averaged over about 0.1 eV.", "A label such as Dy1 counts that element's sites, in the structure's order.", "The formation energy is relative to hcp Dy (taken without spin, though weak 5d moments would lower that metal by about 20 meV per atom in r²SCAN with 4f frozen), fcc Pt and diamond Ge.", "Dy is calculated as trivalent, with its 4f electrons held in the core, so their moment and levels are left out. Its PAW file is pslibrary's, regenerated with an added f projector that was set by agreement with VASP.", "Holding 4f in the core leaves false steps in formation energy from one lanthanide to the next. The energy above the hull mostly cancels these steps. A frozen 4f shell overstates the lanthanides' contraction.", "Its values with spin–orbit coupling are our DFT code's without it, plus the changes that VASP finds in r²SCAN, since our DFT code can't add it with our PAW files that hold 4f electrons in the core."], "structure": {"cell": {"a": 4.311, "b": 8.686, "c": 16.407}, "sites": [["Dy", "4g", 0, 0.2375, 0], ["Dy", "4i", 0, 0, 0.2008], ["Pt", "8l", 0, 0.2476, 0.352], ["Ge", "4i", 0, 0, 0.4275], ["Ge", "4j", 0.5, 0, 0.0738], ["Ge", "8l", 0, 0.3496, 0.2015]], "relaxed_in": "r²SCAN", "before_relaxation": {"source": "a measured one from the Crystallography Open Database", "space_group": "Immm", "cell": {"a": 4.29, "b": 8.716, "c": 16.37}, "sites": [["Dy", "4g", 0, 0.21, 0], ["Dy", "4i", 0, 0, 0.211], ["Pt", "8l", 0, 0.238, 0.36], ["Ge", "4i", 0, 0, 0.422], ["Ge", "4j", 0.5, 0, 0.077], ["Ge", "8l", 0, 0.352, 0.201]]}}, "values": {"formation_energy_eV_per_atom": -0.943, "energy_above_hull_meV_per_atom": 0, "band_gap_eV": 0.0, "states_at_fermi_level_per_eV_per_atom": 0.27, "unenhanced_sommerfeld_coefficient_mJ_per_K2_per_mol_of_atoms": 0.62, "density_g_per_cm3": 10.87, "volume_Å3_per_atom": 19.2, "magnetic_order_without_4f_moments": "none", "formation_energy_with_spin_orbit_eV_per_atom": -0.924, "band_gap_with_spin_orbit_eV": 0.0, "states_at_fermi_level_with_spin_orbit_per_eV_per_atom": 0.26, "dimensions_of_bonding": 3, "is_polar": false, "nearest_neighbours_Å": {"Ge–Ge": 2.38, "Pt–Ge": 2.48, "Dy–Ge": 2.99}, "neighbours": {"Dy1": "10 Ge (4 at 3.22, 4 at 3.36 and 2 at 3.45 Å) and 4 Pt at 3.25 Å", "Dy2": "8 Ge (4 at 2.99, 2 at 3.00 and 2 at 3.04 Å) and 6 Pt (4 at 3.19 and 2 at 3.28 Å)", "Pt": "5 Ge (3 at 2.48, 1 at 2.51 and 1 at 2.62 Å) and 5 Dy (2 at 3.19, 2 at 3.25 and 1 at 3.28 Å)", "Ge1": "1 Ge at 2.38 Å, 2 Pt at 2.48 Å and 4 Dy at 3.36 Å [4 more Ge at 3.29 Å]", "Ge2": "1 Ge at 2.42 Å, 2 Pt at 2.51 Å and 6 Dy (2 at 3.00 and 4 at 3.22 Å)", "Ge3": "3 Pt (2 at 2.48 and 1 at 2.62 Å), 1 Ge at 2.61 Å and 4 Dy (2 at 2.99, 1 at 3.04 and 1 at 3.45 Å) [4 more Ge at 3.19 to 3.29 Å]"}, "shortest_distances_of_other_pairs_Å": {"Dy–Dy": 3.89, "Pt–Pt": 3.98}, "lowest_mixture_of_other_formulas": [{"formula": "DyPtGe", "space_group": "Pmmn", "share_of_atoms": 0.75, "formation_energy_eV_per_atom": -1.253, "structure_is_by_analogy": true}, {"formula": "Ge", "share_of_atoms": 0.25}], "energy_above_that_mixture_meV_per_atom": -3}, "measured": ["Measured at an unlisted temperature: a = 4.290 Å, b = 8.716 Å and c = 16.370 Å (Zeitschrift für Kristallographie 213, 28, 1998; COD 8104329). The relaxed volume is 0.4% larger. In the measured cell, the relaxed fractional coordinates put every atom within 0.24 Å of its measured place. One Dy atom's nearest Dy in the measured crystal lies at 3.66 Å, and in the relaxed one those two lie 4.13 Å apart. One Ge atom's 2 nearest Pt in the measured crystal lie at a mean of 2.31 Å, and in the relaxed one the same atoms lie at a mean of 2.48 Å. Either the calculation or the measurement may be at fault, since published coordinates are often much less sure than the cell.", "The measured magnetic order is antiferromagnetic, by neutron diffraction (Gil et al., Journal of Alloys and Compounds, 2001). The calculation holds the 4f electrons of Dy in the core, and so leaves out their moments.", "A real order can be non-collinear, or repeat over a longer distance than any of the few arrangements that are calculated.", "Measured: volume 19.14 Å³/atom (diffraction).", "Measured: volume 19.13 Å³/atom (diffraction)."], "notes_on_the_results": {"notes": ["DFT reaches this structure both by itself and after a learned potential has taken the relaxation's first steps. No distortion of lower symmetry was looked for, except any that an order of spins or orbitals brings, so the crystal may be unstable against one.", "The DyPtGe in the mixture lies 8 meV per atom below a measured form, which is in space group Pnma (COD 1521737).", "Learned potentials relaxed some other structures of this formula and put them higher, and DFT didn't calculate them. The nearest is in space group Cmcm, and is estimated to lie about 65 meV per atom higher.", "The relaxed crystal is itself among the listed phases, one from the Materials Project, and the Materials Project or the COD lists a sample in its space group.", "No lower state came from starting with parallel spins.", "Its electrons could fill whole bands, but these overlap the next by at least 1.57 eV."]}, "run_times": {"relaxation_and_ground_state": ["The learned potential PET-OMat, first guess at the structure, which DFT may not use (16 atoms): 10 s on 4 vCPUs (AMD EPYC).", "Our DFT code, r²SCAN single point, 3 runs (16 atoms): from 16 s (135 k-points, light settings) to 23 s (40 k-points, spin-polarised) on 4 vCPUs (AMD EPYC), summing to 60 s.", "Our DFT code, r²SCAN single point, 3 runs (16 atoms): from 11 s (135 k-points, spin-polarised, light settings) to 16 s (288 k-points) on 16 vCPUs (AMD EPYC), summing to 42 s.", "Our DFT code, r²SCAN relaxation, 3 runs (16 atoms): from 14 s (60 k-points, 6 steps) to 24 s (288 k-points, 5 steps) on 16 vCPUs (AMD EPYC), summing to 57 s.", "Our DFT code, r²SCAN single point with band energies (16 atoms, 135 k-points, bands at 123 k-points): 21 s on 16 vCPUs (AMD EPYC)."]}}